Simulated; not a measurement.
{"formula": "C3H8NO6PZn", "space_group": "P2_1/c", "property": "relaxed structure and formation energy", "method": {"name": "r²SCAN+rVV10", "program": "dft", "known_error": "On molecular and organic crystals with hydrogen in our tests, none with a Hubbard U, it put 14 formation energies 0.1 eV per atom below their measured enthalpies, and made volumes 5% too small, on average. Its competing phases and elements may have used any of our builds. Put on one zero, their energies agreed within 0.13 meV per atom in nine of ten, but about one magnetic run in fifty ended in another state."}, "notes": ["The hull is built from a list of measured and predicted phases of these elements, in the same method. Most of those were relaxed by a learned potential and then loosely by DFT, which in a few left the potential's cell as it was.", "The formation energy leaves out zero-point energy, which matters with so much hydrogen, and in our tests those of compounds rich in N–H bonds lay 0.06 to 0.19 eV per atom below their measured enthalpies.", "An organic compound can lie far above the hull and still keep, since its bonds change only over high barriers.", "The groups are judged by their atoms' distances, and leave out bonds to metals.", "A label such as H1 counts that element's sites, in the structure's order.", "The formation energy is relative to N₂ molecules, H₂ molecules, hcp Zn, graphite, black P (measured enthalpies usually start from red P or else from white P, which lies higher) and O₂ molecules.", "Our list of phases has no other structure of this formula, so none was compared.", "The gap in r²SCAN+rVV10 is typically 20 to 30% too narrow, by our tests."], "structure": {"cell": {"a": 9.252, "b": 5.082, "c": 15.151, "beta": 93.9}, "sites": [["N", "4e", 0.2058, 0.1831, 0.318], ["H", "4e", 0.0664, 0.2017, 0.0173], ["H", "4e", 0.0901, 0.0006, 0.8659], ["H", "4e", 0.1609, 0.0158, 0.4831], ["H", "4e", 0.1787, 0.2495, 0.2544], ["H", "4e", 0.207, -0.0188, 0.3174], ["H", "4e", 0.2481, 0.1743, 0.9929], ["H", "4e", 0.3091, 0.2439, 0.3375], ["H", "4e", 0.4627, 0.7336, 0.5101], ["Zn", "4e", 0.3441, 0.6578, 0.1682], ["C", "4e", 0.047, 0.6608, 0.1488], ["C", "4e", 0.0985, 0.2121, 0.8777], ["C", "4e", 0.1463, 0.2272, 0.4734], ["P", "4e", 0.4742, 0.659, 0.3667], ["O", "4e", 0.0488, 0.0574, 0.6854], ["O", "4e", 0.1569, 0.7074, 0.6275], ["O", "4e", 0.3515, 0.7057, 0.2963], ["O", "4e", 0.384, 0.2112, 0.6529], ["O", "4e", 0.4115, 0.7224, 0.9526], ["O", "4e", 0.5014, 0.6398, 0.6173]], "relaxed_in": "r²SCAN+rVV10", "before_relaxation": {"source": "a measured one from the Crystallography Open Database", "space_group": "P2_1/c", "cell": {"a": 9.336, "b": 5.148, "c": 15.432, "beta": 94.66}, "sites": [["N", "4e", 0.2051, 0.1848, 0.3174], ["H", "4e", 0.0777, 0.2061, 0.0068], ["H", "4e", 0.0893, 0.0241, 0.8673], ["H", "4e", 0.1607, 0.0481, 0.4779], ["H", "4e", 0.1825, 0.24, 0.2633], ["H", "4e", 0.2037, 0.0119, 0.3184], ["H", "4e", 0.2381, 0.1815, 0.9847], ["H", "4e", 0.2925, 0.2409, 0.3356], ["H", "4e", 0.4631, 0.7266, 0.493], ["Zn", "4e", 0.3438, 0.6643, 0.17], ["C", "4e", 0.0451, 0.6592, 0.1504], ["C", "4e", 0.0986, 0.2123, 0.8756], ["C", "4e", 0.1484, 0.2319, 0.4699], ["P", "4e", 0.4791, 0.6644, 0.3661], ["O", "4e", 0.0463, 0.0556, 0.6854], ["O", "4e", 0.154, 0.7115, 0.6306], ["O", "4e", 0.3571, 0.7073, 0.2962], ["O", "4e", 0.3837, 0.198, 0.6514], ["O", "4e", 0.4154, 0.7218, 0.9494], ["O", "4e", 0.4932, 0.627, 0.6181]]}}, "values": {"formation_energy_eV_per_atom": -1.045, "energy_above_hull_meV_per_atom": 78, "cohesive_energy_eV_per_atom": 4.49, "band_gap_eV": 5.44, "gap_is_direct": false, "least_direct_gap_eV": 5.49, "density_g_per_cm3": 2.34, "volume_Å3_per_atom": 8.88, "magnetic_order": "none", "covalent_groups_of_non_metals_per_formula_unit": {"C3H7NO2": 1, "HPO4": 1}, "dimensions_of_bonding": 1, "is_polar": false, "nearest_neighbours_Å": {"H–O": 0.99, "N–H": 1.03, "H–C": 1.09, "C–O": 1.24, "P–O": 1.52, "Zn–O": 1.92}, "neighbours": {"N": "3 H (2 at 1.03 and 1 at 1.04 Å) and 1 C at 1.49 Å", "H1, H2, H3 and H6": "1 C at 1.09 Å", "H4, H5 and H7": "1 N at 1.03 to 1.04 Å, facing 1 O at 1.82 to 1.98 Å (N–H···O 136 to 176°)", "H8": "1 O at 0.99 Å, facing 1 O at 1.71 Å (O–H···O 163°)", "Zn": "4 O at 1.92 to 1.98 Å [ZnO₄ tetrahedron, angles 104 to 119°]", "C1": "2 O at 1.24 and 1.28 Å (127° apart) and 1 C at 1.52 Å", "C2": "1 H at 1.09 Å, 1 N at 1.49 Å and 2 C at 1.52 Å", "C3": "3 H at 1.09 Å and 1 C at 1.52 Å", "P": "4 O (2 at 1.52, 1 at 1.55 and 1 at 1.58 Å)", "O1": "1 C at 1.24 Å", "O2": "1 C at 1.28 Å and 1 Zn at 1.92 Å (C–O–Zn 117°)", "O3, O4 and O6": "1 P at 1.52 to 1.55 Å and 1 Zn at 1.93 to 1.98 Å (P–O–Zn 123 to 131°)", "O5": "1 H at 0.99 Å and 1 P at 1.58 Å"}, "lowest_mixture_of_other_formulas": [{"formula": "NH4ZnPO4", "space_group": "P6_3", "share_of_atoms": 0.55, "formation_energy_eV_per_atom": -1.46}, {"formula": "H2O", "space_group": "R-3", "share_of_atoms": 0.3, "formation_energy_eV_per_atom": -1.067, "structure_is_from": "the Materials Project"}, {"formula": "C", "share_of_atoms": 0.15}], "energy_above_that_mixture_meV_per_atom": 78}, "measured": ["Measured at 297 K: a = 9.336 Å, b = 5.148 Å, c = 15.432 Å and β = 94.66° (Shi et al., Dalton transactions, 2018; COD 7044906). The relaxed volume is 3.9% smaller. In the measured cell, the relaxed fractional coordinates put every atom but H within 0.11 Å of its measured place, and every H within 0.27 Å. A measured place of H is often rough, above all where it was found with X-rays, which hardly see H and put it too near the atom that it is bonded to.", "Measured: volume 9.24 Å³/atom (297 K, diffraction)."], "notes_on_the_results": {"notes": ["DFT reaches this structure both by itself and after a learned potential has taken the relaxation's first steps. No distortion of lower symmetry was looked for, except any that an order of spins or orbitals brings, so the crystal may be unstable against one.", "Through its 4 O, Zn shares corners with 3 P. Through its 4 O, P shares corners with 3 Zn. That count leaves out N and C.", "The strongest bonds, judged by their lengths, form chains, and the shortest contact between those is H–O at 1.71 Å. Between atoms other than H it is O–O at 2.67 Å.", "No moments survive from a start with parallel spins.", "The band gap is indirect, from a point near k = (0.48, 0.42, 0.07) to Γ. The least direct gap lies at Γ. Here k is in the reciprocal axes of the conventional cell."]}, "run_times": {"relaxation_and_ground_state": ["The learned potential PET-MAD, first guess at the structure, which DFT may not use (80 atoms): 40 s on 4 vCPUs (AMD EPYC).", "r²SCAN+rVV10 single point, 2 runs (80 atoms, 16 k-points, spin-polarised): 17 to 21 s each on 16 vCPUs (AMD EPYC).", "r²SCAN+rVV10 relaxation, 4 runs (80 atoms): from 19 s (12 k-points, 6 steps) to 49 s (16 k-points, 13 steps) on 16 vCPUs (AMD EPYC), summing to 2.1 min.", "r²SCAN+rVV10 single point with band energies, 2 runs (80 atoms, 16 k-points): 23 s (bands at 27 k-points) and 27 s (bands at 43 k-points) on 16 vCPUs (AMD EPYC).", "Together these used 59 vCPU-minutes."]}}